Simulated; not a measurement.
{"defect": "Zn in place of Hf", "place": "0.1 Å into the amorphous InGa₃Zn₂O₈ from interface 1, amorphous InGa₃Zn₂O₈ under amorphous HfO₂", "stack": "amorphous HfO₂ on amorphous InGa₃Zn₂O₈", "series": ["Zn on the Hf site of amorphous HfO₂ in a stack of amorphous HfO₂ on amorphous InGa₃Zn₂O₈, by its depth at interface 1, amorphous InGa₃Zn₂O₈ under amorphous HfO₂"], "model": "The clean cell has 260 atoms and is 11.0 × 11.0 Å in the plane. It repeats 14 Å of amorphous InGa₃Zn₂O₈ and 12 Å of amorphous HfO₂, with no vacuum. The periodic stack has 14 Å of amorphous InGa₃Zn₂O₈ and 12 Å of amorphous HfO₂, with two abrupt interfaces and no hydrogen. Both glasses were melted and quenched together, with walls to keep their cations from mixing, on the learned potential NEP89, and then annealed on the learned potential PET-MAD, while a restraint kept the layers from polarising along the normal. This one was chosen from 8 that r²SCAN relaxed, by their energies, gaps, built-in fields and odd coordinations. It was quenched as InGaZnO₄, and Ga then replaced half of the In, evenly in depth and on the sites with fewer neighbours. r²SCAN aged it by keeping whichever of 601 local disturbances lowered it, and relaxed its atoms and its period at a fixed area. The glass rearranged on that replacement, with atoms moving by up to 2.3 Å, so a site may have other neighbours than in the InGaZnO₄ stack. It is one model of many possible local structures.", "method": "Plane-wave PAW DFT in our DFT code, with waves that fade out about a cutoff of 510 eV and end at 561, the one k-point (¼, ¼, ¼) and 0.01 eV of Gaussian smearing. The meta-GGA r²SCAN and the screened hybrid HSE06 each relaxed all the atoms, at a fixed lattice. The learned potential PET-MAD, which knows no charge, relaxed 48 starts near this site and proposed 13 forms. Rough neutral single points, and then the relaxed states' orbitals, suggested which charges could be stable with the Fermi level between about 0.0 and 4.5 eV on HSE06's scale below. No charge past ±4 was tried, nor past ±2 in a cell that differs from the clean one only by an O atom or an added H. r²SCAN relaxed the likeliest forms, and some that were built by rule, with the charge +4, +3, +2, +1, 0, −1 or −2. In each charge that it held, it also relaxed any new form among the lowest two that another learned potential found from those forms and 32 or more distortions. That search had two rounds, whose starts and forms are counted together, repeats included. The second had more and other distortions, and handed up to twice as many forms to r²SCAN. HSE06 relaxed the lowest of them and further starts, with the charge +2, +1, 0, −1 or −2. Each charge's lowest state was then solved again, in every functional, with a free spin and a search for lower electronic states. A charge counts only if it stays at the defect. Its periodic images are removed by this study's own solution of Komsa and Pasquarello's model, with a Gaussian charge and a fitted dipole between layers of calculated permittivity, lined up at the far atoms. As a check, HSE06 relaxed each state again in a cell of twice the area, without that search. A layer's band edges are calculated apart, in the same functional on a k-mesh, and lined up by the potential at its inner atoms. They are the bulk material's, and lack a thin layer's confinement, though a monolayer's are those of the lone sheet. A crystal's have r²SCAN's shift from spin–orbit coupling, which nothing else has, and a glass's lie in the tails of its bands. No energy has vibrations or temperature.", "known_errors": "Against 10 measured levels of dangling bonds at Si and SiC under SiO₂, HSE06 was 0.58 eV off on average (28% of the gap). That failed our check, as it did no better between like cases than predicting no change. On Si its +1/0 levels were on average 0.31 eV too low (28%), and its 0/−1 levels 0.13 eV too high (12%). On SiC those of a C adatom over a second-layer C, which may not be the measured centre, were 2.01 eV too high (62%). Against 46 measured levels of main-group defects in bulk crystals, placed in the middle of such stacks' channels, HSE06 gave a value for 43, and was 0.13 eV off on average (7% of the gap). That missed our marks, but beat predicting no change between like cases. Against 24 measured levels of transition metals placed likewise, HSE06 was 0.18 eV off on average (13% of the gap). That passed our check. Against 9 measured levels in insulators, which are less surely assigned, HSE06 gave a value for 7, and was 0.54 eV off on average (8% of the insulator's calculated gap), mostly too low. That missed our marks, but beat predicting no change between like cases. Against 36 measured valence offsets at insulators, HSE06 was 0.73 eV off on average (36% of their size), mostly too low. That missed our marks, but beat predicting no change between like cases. HSE06's isotropic hyperfine couplings were a median of 22% from 9 measured ones. That missed our marks, but beat predicting no change between like cases. A 4×4 k-mesh moved r²SCAN's formation energies of seven defects by up to 0.03 eV (about 1%) in a stack on Si that is 12 Å wide, and a Si vacancy's by 0.18 eV (about 5%) in one of 11 Å. The search for forms had one round unless the method says two, and it can miss a lower one, above all in a glass. After one round, a harder search put some charge over 0.1 eV lower in r²SCAN in 18 of 70 random defects, by 0.55 eV on average (19% of those formation energies) and up to 1.3. After two, a third round did so in 8 of 50 others, by 0.47 eV on average (23% of those formation energies) and up to 1.0. A state with fewer than two unpaired electrons had our DFT code's light search for lower electronic states, and its standard one lowered none of 180 such states. In 139 defects, VASP's r²SCAN levels on the same structures differed by 0.02 eV on average (0.8% of the first layer's HSE06 gap).", "notes": ["In HSE06 these atoms have left their sites in the clean stack, by up to 3.3 Å: in charge +2, +1 and 0, Zn261, Zn51 and O72; in charge −1, Zn261 and Zn51; in charge −2, Zn51. The energies and levels of such a charge include that rearrangement.", "In charge −2 the atoms ended in different forms in HSE06 and r²SCAN, so part of their difference is one of structure.", "In HSE06's charge +2 and +1 the stack's own anions have bonded to each other (O72–O137 and O72–O210), which takes two holes. A level that makes such a bond may be the stack's own, and the search reaches it beside only some defects.", "In HSE06's charge +2, +1, 0, −1 and −2 the atoms that have moved or rebonded reach nearly or right across the cell, so that form may need its own periodic images. ", "A level within about 1 eV of an edge of amorphous InGa₃Zn₂O₈ may be that of a carrier which the glass traps by itself, beside the defect.", "In charge −2 it lies 1.4 Å into the amorphous HfO₂ from interface 1, amorphous InGa₃Zn₂O₈ under amorphous HfO₂.", "In HSE06 the valence band of amorphous HfO₂ reaches into the gap of amorphous InGa₃Zn₂O₈, to 0.56 eV, so a level or a Fermi level under that lies in that band."], "conventions": "Edges, levels and orbitals count from each functional's own valence edge of amorphous InGa₃Zn₂O₈, where that layer comes nearest to the defect. A formation energy has the Fermi level there, and exchanges atoms with hcp Zn and hcp Hf. A solid element has its r²SCAN structure, a dense k-mesh, and no spin unless it's Cr, Mn, Fe, Co or Ni. A hybrid's energy for a metal is a doubtful zero, as the program often warned there of an unstable state, and its search lowered Co and Ni by 0.1 to 0.3 eV an atom. Atoms keep their numbers in the clean stack. The near atoms' places count from the defect's centre, with z across the layers. Each is at its periodic image nearest that, so a bond may cross the cell's edge. An IAO charge is an atom's charge in our DFT code's intrinsic atomic orbitals. A distortion includes any shift of whole layers against each other, which so small a cell can exaggerate.", "the_site_in_the_clean_stack_in_HSE06": {"atoms": [{"atom": "Hf161", "bonds_angstrom": ["O 1.984", "O 2.109", "O 2.114", "O 2.173", "O 2.204", "O 2.266"], "iao_charge": 1.66}]}, "band_edges_eV": {"HSE06": {"amorphous InGa₃Zn₂O₈": {"valence": 0.0, "conduction": 2.86}, "amorphous HfO₂": {"valence": 0.56, "conduction": 6.11}}, "HISS": {"amorphous InGa₃Zn₂O₈": {"valence": 0.0, "conduction": 3.81}, "amorphous HfO₂": {"valence": 0.59, "conduction": 6.95}}, "TASK": {"amorphous InGa₃Zn₂O₈": {"valence": 0.0, "conduction": 2.71}, "amorphous HfO₂": {"valence": 0.42, "conduction": 5.74}}, "r²SCAN": {"amorphous InGa₃Zn₂O₈": {"valence": 0.0, "conduction": 1.71}, "amorphous HfO₂": {"valence": 0.45, "conduction": 4.89}}}, "lowest held charges as the Fermi level rises through the gap of amorphous InGa₃Zn₂O₈": {"HSE06": ["+2", "+1", "−2"], "HISS": ["+2", "+1", "−2"], "TASK": ["+1", "−1", "−2"], "r²SCAN": ["0", "−1", "−2"]}, "charge_transition_levels": [{"charges": "+2/+1", "eV": {"HSE06": 0.29, "HISS": 0.7, "TASK": -0.8}, "against amorphous InGa₃Zn₂O₈": {"in the gap": ["HSE06", "HISS"], "under the valence edge": ["TASK"]}, "in_HSE06": {"both_charges_can_be_the_lowest": true, "mass_weighted_distortion_angstrom_root_u": 8.8, "note": "The two charges differ in their bonds, so the distortion and any relaxation energy include that rebonding, which may have a barrier.", "from the edges of amorphous InGa₃Zn₂O₈, eV": {"over_valence": 0.29, "under_conduction": 2.57}, "from the edges of amorphous HfO₂, eV": {"over_valence": -0.27, "under_conduction": 5.82}}}, {"charges": "+1/0", "eV": {"HSE06": 1.76, "HISS": 2.31, "TASK": 0.77}, "against amorphous InGa₃Zn₂O₈": {"in the gap": ["HSE06", "HISS", "TASK"]}, "in_HSE06": {"both_charges_can_be_the_lowest": false, "mass_weighted_distortion_angstrom_root_u": 6.9, "note": "The two charges differ in their bonds, so the distortion and any relaxation energy include that rebonding, which may have a barrier.", "from the edges of amorphous InGa₃Zn₂O₈, eV": {"over_valence": 1.76, "under_conduction": 1.1}, "from the edges of amorphous HfO₂, eV": {"over_valence": 1.21, "under_conduction": 4.35}, "at the fixed atoms of charge +1": {"vertical_level_eV": 3.44, "relaxation_energy_eV": 1.67}}}, {"charges": "+1/−2", "eV": {"HSE06": 1.71, "HISS": 2.19, "TASK": 0.82}, "against amorphous InGa₃Zn₂O₈": {"in the gap": ["HSE06", "HISS", "TASK"]}, "in_HSE06": {"both_charges_can_be_the_lowest": true, "mass_weighted_distortion_angstrom_root_u": 22.6, "note": "The two charges differ in their bonds, so the distortion and any relaxation energy include that rebonding, which may have a barrier.", "from the edges of amorphous InGa₃Zn₂O₈, eV": {"over_valence": 1.71, "under_conduction": 1.15}, "from the edges of amorphous HfO₂, eV": {"over_valence": 1.15, "under_conduction": 4.41}}}, {"charges": "0/−1", "eV": {"HSE06": 1.79, "HISS": 2.2, "TASK": 0.72, "r²SCAN": 0.64}, "against amorphous InGa₃Zn₂O₈": {"in the gap": ["HSE06", "HISS", "TASK", "r²SCAN"]}, "in_HSE06": {"both_charges_can_be_the_lowest": false, "mass_weighted_distortion_angstrom_root_u": 14.7, "note": "The two charges differ in their bonds, so the distortion and any relaxation energy include that rebonding, which may have a barrier.", "from the edges of amorphous InGa₃Zn₂O₈, eV": {"over_valence": 1.79, "under_conduction": 1.08}, "from the edges of amorphous HfO₂, eV": {"over_valence": 1.23, "under_conduction": 4.33}}}, {"charges": "−1/−2", "eV": {"HSE06": 1.57, "HISS": 2.07, "TASK": 0.97, "r²SCAN": 0.89}, "against amorphous InGa₃Zn₂O₈": {"in the gap": ["HSE06", "HISS", "TASK", "r²SCAN"]}, "in_HSE06": {"both_charges_can_be_the_lowest": false, "mass_weighted_distortion_angstrom_root_u": 19.8, "note": "The two charges differ in their bonds, so the distortion and any relaxation energy include that rebonding, which may have a barrier.", "from the edges of amorphous InGa₃Zn₂O₈, eV": {"over_valence": 1.57, "under_conduction": 1.29}, "from the edges of amorphous HfO₂, eV": {"over_valence": 1.01, "under_conduction": 4.54}, "at the fixed atoms of charge −1": {"vertical_level_eV": 3.06, "relaxation_energy_eV": 1.49}, "at the fixed atoms of charge −2": {"vertical_level_eV": 0.54, "relaxation_energy_eV": 1.03}}}], "U = E(q+1) + E(q−1) − 2E(q), in eV, by q": {"0": {"HSE06": 0.02, "HISS": -0.11, "TASK": -0.05}, "−1": {"HSE06": -0.22, "HISS": -0.13, "TASK": 0.25, "r²SCAN": 0.25}}, "charge_states": [{"charge": "+2", "formation_energy_eV": {"HSE06": 6.54, "HISS": 5.85}, "in_HSE06": {"net_spin_moment_mu_B": 0, "atoms": [{"atom": "Zn261", "bonds_angstrom": {"O229": 1.957, "O213": 2.029, "O76": 2.056, "O85": 2.111}, "bond_angles_degrees": [75.9, 92.0, 93.8, 106.5, 114.1, 152.0], "iao_charge": 1.5}, {"atom": "Ga2", "bonds_angstrom": {"O78": 1.881, "O249": 1.931, "O90": 1.936, "O212": 2.001, "O195": 2.025}, "iao_charge": 1.1, "iao_charge_in_the_clean_stack": 1.06}, {"atom": "O91", "bonds_angstrom": {"Hf147": 1.986, "Hf144": 2.069, "In23": 2.416}, "bond_angles_degrees": [94.0, 105.0, 149.0], "iao_charge": -0.77, "iao_charge_in_the_clean_stack": -0.76}, {"atom": "In23", "bonds_angstrom": {"O114": 2.018, "O90": 2.039, "O212": 2.249, "O196": 2.319, "O259": 2.361, "O91": 2.416}, "iao_charge": 1.2, "iao_charge_in_the_clean_stack": 1.18}, {"atom": "O113", "bonds_angstrom": {"Zn51": 1.961, "Hf144": 2.07, "Hf178": 2.082}, "bond_angles_degrees": [102.4, 106.0, 150.8], "iao_charge": -0.94, "iao_charge_in_the_clean_stack": -0.79}, {"atom": "Zn49", "bonds_angstrom": {"O228": 1.944, "O96": 1.98, "O110": 2.003}, "bond_angles_degrees": [118.2, 118.2, 119.8], "iao_charge": 1.49}, {"atom": "O98", "bonds_angstrom": {"Hf169": 2.084, "In38": 2.173, "Hf148": 2.186}, "bond_angles_degrees": [91.0, 101.8, 146.1], "iao_charge": -0.88, "iao_charge_in_the_clean_stack": -0.99}, {"atom": "Zn51", "bonds_angstrom": {"O257": 1.829, "O114": 1.838, "O113": 1.961}, "bond_angles_degrees": [91.0, 123.3, 143.1], "iao_charge": 1.51, "iao_charge_in_the_clean_stack": 1.54}], "new_bonds_angstrom": {"Zn51–O113": 1.96, "Zn52–O124": 2.09, "Zn60–O213": 2.07, "O64–Hf173": 2.05, "O72–O137": 1.44, "O72–O210": 1.38, "O76–Zn261": 2.06, "O85–Zn261": 2.11, "O89–Hf174": 2.22, "O136–Hf147": 2.47, "O213–Zn261": 2.03, "O229–Zn261": 1.96}, "broken_bonds_angstrom": {"Ga2–O91": 2.65, "In23–O113": 2.93, "Zn49–O98": 2.95, "Zn51–O196": 3.36, "Zn51–O209": 3.66, "Zn60–O72": 3.97, "O64–Hf180": 3.11, "O72–Hf170": 3.2, "O109–Hf147": 3.52, "Hf159–O214": 2.89}, "largest_move_of_a_host_atom_angstrom": {"within 5 Å": 2.73, "beyond": 0.69}, "included_correction_for_periodic_images_eV": 0.15, "near_atoms_angstrom": {"Zn261": [0.09, -0.14, -0.04], "O229": [-0.77, -0.06, 1.71], "O76": [-1.61, -0.8, -1.0], "O213": [1.67, 0.16, -1.28], "O85": [1.0, -2.04, -0.18], "O72": [0.53, 2.27, 1.12], "Zn41": [-0.91, -2.59, -0.35], "Ga21": [-1.79, -1.95], "O210": [-0.68, 2.52, 1.73], "Zn55": [-3.13, -0.2, 0.01], "Ga19": [-1.55, -0.55, -2.93], "O251": [-0.03, -1.67, -3.0], "Hf146": [-0.62, -1.77, 2.89], "O84": [-1.8, -2.6, 1.37], "O104": [-1.65, 1.26, -2.83], "Zn60": [3.53, 0.14, -0.37], "O114": [2.27, 2.77, -1.3], "Zn51": [1.18, 4.04, -0.55], "O257": [-0.56, 4.41, -0.13], "O259": [4.74, 1.68, -0.71], "Hf147": [-4.82, 2.45, 0.59], "O113": [2.7, 4.87, 0.36], "In23": [4.02, 3.57, -1.91], "O78": [-3.02, 4.62, -1.77], "Hf178": [2.2, 4.92, 2.38], "O195": [-4.55, -4.13, -0.72], "O196": [2.7, 4.66, -3.49], "Hf144": [4.47, -5.05, 0.31], "O91": [5.46, 4.18, -0.07], "O90": [-5.18, 3.75, -2.85], "O212": [4.42, -5.21, -1.84], "Ga2": [-4.63, 5.49, -2.2], "O249": [-4.13, -4.97, -3.98], "O96": [-0.33, 3.02, -11.31], "O228": [-2.4, 5.42, -10.17], "Zn49": [-0.65, 4.93, -10.86], "In38": [-3.12, -3.73, -11.13], "Hf169": [-2.0, -2.98, 11.82], "O110": [0.51, -4.69, -11.72], "Hf148": [-2.54, 5.06, 11.35], "O98": [-2.23, -4.63, -12.89]}}}, {"charge": "+1", "formation_energy_eV": {"HSE06": 6.83, "HISS": 6.55}, "in_HSE06": {"net_spin_moment_mu_B": 1, "atoms": [{"atom": "Zn261", "bonds_angstrom": {"O229": 2.01, "O76": 2.065, "O213": 2.119, "O72": 2.121, "O85": 2.131}, "iao_charge": 1.5}, {"atom": "O72", "bonds_angstrom": {"O210": 1.29, "Zn261": 2.121}, "bond_angles_degrees": [120.9], "iao_charge": -0.26, "iao_charge_in_the_clean_stack": -0.88}, {"atom": "O210", "bonds_angstrom": {"O72": 1.29, "Hf174": 2.223, "Hf173": 2.345}, "bond_angles_degrees": [113.2, 120.6, 125.9], "iao_charge": -0.23, "iao_charge_in_the_clean_stack": -0.77}, {"atom": "In23", "bonds_angstrom": {"O114": 1.999, "O90": 2.061, "O212": 2.237, "O196": 2.332, "O91": 2.36, "O259": 2.379}, "iao_charge": 1.21, "iao_charge_in_the_clean_stack": 1.18}, {"atom": "O113", "bonds_angstrom": {"Zn51": 1.999, "Hf144": 2.015, "Hf178": 2.138}, "bond_angles_degrees": [90.2, 102.3, 162.9], "iao_charge": -0.92, "iao_charge_in_the_clean_stack": -0.79}, {"atom": "Zn49", "bonds_angstrom": {"O228": 1.944, "O96": 1.983, "O110": 2.001}, "bond_angles_degrees": [117.8, 118.2, 119.9], "iao_charge": 1.49}, {"atom": "O98", "bonds_angstrom": {"Hf169": 2.087, "In38": 2.171, "Hf148": 2.194}, "bond_angles_degrees": [90.6, 101.7, 146.0], "iao_charge": -0.88, "iao_charge_in_the_clean_stack": -0.99}, {"atom": "Zn51", "bonds_angstrom": {"O114": 1.84, "O257": 1.884, "O113": 1.999, "O137": 2.241}, "bond_angles_degrees": [78.4, 93.8, 100.1, 115.0, 115.2, 137.5], "iao_charge": 1.53, "iao_charge_in_the_clean_stack": 1.54}], "new_bonds_angstrom": {"Zn51–O113": 2.0, "Zn51–O137": 2.24, "Zn52–O124": 2.08, "Zn60–O213": 2.06, "O64–Hf173": 2.01, "O72–O210": 1.29, "O72–Zn261": 2.12, "O76–Zn261": 2.07, "O85–Zn261": 2.13, "O89–Hf174": 2.22, "O136–Hf147": 2.54, "O213–Zn261": 2.12, "O229–Zn261": 2.01}, "broken_bonds_angstrom": {"In23–O113": 2.87, "Zn49–O98": 2.94, "Zn51–O196": 3.84, "Zn51–O209": 3.96, "Zn60–O72": 4.26, "O64–Hf180": 2.99, "O72–Hf170": 4.11, "O89–Hf173": 3.08, "O109–Hf147": 3.52, "Hf159–O214": 2.96}, "largest_move_of_a_host_atom_angstrom": {"within 5 Å": 3.18, "beyond": 0.7}, "hirshfeld_spins": {"O72": 0.56, "O210": 0.37}, "hyperfine_couplings_MHz": [{"atom": "O72", "isotope": "O-17", "isotropic": -56.8, "principal_values": [-265.7, 45.5, 49.9]}, {"atom": "O210", "isotope": "O-17", "isotropic": -42.1, "principal_values": [-182.3, 26.0, 29.9]}, {"atom": "Zn261", "isotope": "Zn-67", "isotropic": -8.5, "principal_values": [-9.4, -8.3, -7.7]}, {"atom": "Hf174", "isotope": "Hf-177", "isotropic": -7.8, "principal_values": [-8.7, -7.9, -6.8]}], "localised_orbitals": [{"eV": 2.81, "spin": "down", "filling": 0.0, "share_on_the_near_atoms": 0.9, "largest_shares": {"O72": 0.53, "O210": 0.35}}], "included_correction_for_periodic_images_eV": 0.01, "near_atoms_angstrom": {"Zn261": [0.04, -0.1, 0.01], "O229": [-0.8, -0.18, 1.84], "O72": [-0.25, 1.95, 0.5], "O76": [-1.63, -0.8, -0.98], "O213": [1.69, 0.17, -1.28], "O85": [0.99, -2.0, -0.16], "Zn41": [-0.9, -2.58, -0.33], "O210": [-1.09, 2.3, 1.41], "Ga21": [-1.73, -1.94], "Zn55": [-3.16, -0.17, 0.0], "Ga19": [-1.54, -0.53, -2.91], "O251": [-0.03, -1.64, -2.99], "O84": [-1.78, -2.65, 1.39], "O104": [-1.64, 1.28, -2.83], "Hf146": [-0.59, -1.87, 2.94], "Zn60": [3.53, 0.18, -0.36], "Hf173": [-2.17, 0.86, 2.92], "O114": [2.26, 2.81, -1.39], "Zn51": [1.25, 3.72, -0.16], "O137": [2.05, 2.86, 1.74], "O257": [-0.51, 4.41, -0.04], "Hf174": [-1.49, 4.45, 1.81], "O259": [4.73, 1.73, -0.71], "O113": [2.7, 5.02, 0.28], "In23": [4.0, 3.66, -1.89], "Hf178": [2.25, 4.83, 2.36], "O196": [2.76, 4.71, -3.55], "Hf144": [4.46, -4.99, 0.31], "O91": [5.45, 4.23, -0.11], "O90": [-5.16, 3.77, -2.82], "O212": [4.45, -5.15, -1.86], "O96": [-0.33, 3.03, -11.31], "O228": [-2.4, 5.43, -10.16], "Zn49": [-0.65, 4.93, -10.85], "In38": [-3.12, -3.73, -11.12], "Hf169": [-2.01, -2.99, 11.82], "O110": [0.51, -4.69, -11.72], "Hf148": [-2.54, 5.05, 11.35], "O98": [-2.23, -4.64, -12.88]}}}, {"charge": "0", "formation_energy_eV": {"HSE06": 8.6, "HISS": 8.86, "r²SCAN": 8.95}, "in_HSE06": {"net_spin_moment_mu_B": 0, "atoms": [{"atom": "Zn261", "bonds_angstrom": {"O72": 1.966, "O229": 2.004, "O76": 2.102, "O213": 2.162, "O85": 2.198}, "iao_charge": 1.5}, {"atom": "Zn49", "bonds_angstrom": {"O228": 1.947, "O96": 1.988, "O110": 2.008, "O215": 2.259}, "bond_angles_degrees": [84.3, 88.7, 117.2, 118.2, 118.3, 119.8], "iao_charge": 1.49}, {"atom": "O98", "bonds_angstrom": {"Hf169": 2.084, "In38": 2.169, "Hf148": 2.204}, "bond_angles_degrees": [90.4, 101.9, 146.2], "iao_charge": -0.88, "iao_charge_in_the_clean_stack": -0.99}, {"atom": "Zn51", "bonds_angstrom": {"O114": 1.847, "O257": 1.925, "O72": 2.011, "O137": 2.072}, "bond_angles_degrees": [82.3, 94.0, 113.6, 114.4, 118.1, 124.0], "iao_charge": 1.53, "iao_charge_in_the_clean_stack": 1.54}, {"atom": "O196", "bonds_angstrom": {"Ga12": 1.798, "In34": 2.056, "In23": 2.406}, "bond_angles_degrees": [92.3, 129.1, 131.3], "iao_charge": -0.83, "iao_charge_in_the_clean_stack": -0.9}, {"atom": "O209", "bonds_angstrom": {"Ga33": 1.785, "Zn59": 1.941, "In34": 2.134}, "bond_angles_degrees": [93.6, 119.6, 140.7], "iao_charge": -0.96, "iao_charge_in_the_clean_stack": -1.03}, {"atom": "Zn60", "bonds_angstrom": {"O109": 1.944, "O259": 2.0, "O82": 2.021, "O213": 2.042}, "bond_angles_degrees": [92.7, 97.1, 97.1, 113.0, 119.2, 131.7], "iao_charge": 1.49, "iao_charge_in_the_clean_stack": 1.51}, {"atom": "O72", "bonds_angstrom": {"O210": 1.43, "Zn261": 1.966, "Zn51": 2.011}, "bond_angles_degrees": [109.4, 117.7, 120.0], "iao_charge": -0.68, "iao_charge_in_the_clean_stack": -0.88}], "new_bonds_angstrom": {"Zn49–O215": 2.26, "Zn51–O72": 2.01, "Zn51–O137": 2.07, "Zn52–O124": 2.08, "Zn60–O213": 2.04, "O64–Hf173": 2.09, "O72–O210": 1.43, "O72–Zn261": 1.97, "O76–Zn261": 2.1, "O85–Zn261": 2.2, "O89–Hf174": 2.26, "O136–Hf147": 2.64, "O213–Zn261": 2.16, "O229–Zn261": 2.0}, "broken_bonds_angstrom": {"Zn49–O98": 2.96, "Zn51–O196": 4.22, "Zn51–O209": 4.04, "Zn60–O72": 4.35, "O64–Hf180": 2.99, "O72–Hf170": 4.36, "O89–Hf173": 3.07, "O109–Hf147": 3.54, "Hf159–O214": 2.94}, "largest_move_of_a_host_atom_angstrom": {"within 5 Å": 3.36, "beyond": 0.72}, "localised_orbitals": [{"eV": 0.72, "spin": "both", "filling": 1.0, "share_on_the_near_atoms": 0.86, "largest_shares": {"O72": 0.48, "O210": 0.31}}], "included_correction_for_periodic_images_eV": -0.03, "near_atoms_angstrom": {"Zn261": [0.0, 0.0, 0.0], "O72": [-0.43, 1.9, 0.26], "O229": [-0.75, -0.18, 1.85], "O76": [-1.66, -0.82, -1.0], "O213": [1.71, 0.2, -1.31], "O85": [0.99, -1.96, -0.15], "Zn41": [-0.88, -2.56, -0.33], "O210": [-1.21, 2.31, 1.38], "Ga21": [1.55, -1.71, -1.93], "Zn55": [-3.17, -0.17, 0.01], "Ga19": [-1.55, -0.54, -2.91], "Zn51": [1.05, 3.24, -0.04], "O251": [-0.03, -1.64, -2.99], "O84": [-1.76, -2.66, 1.39], "Hf146": [-0.59, -1.86, 2.95], "Zn60": [3.52, 0.18, -0.36], "O104": [-1.66, 1.27, -2.87], "Ga33": [1.9, 1.51, -2.65], "O137": [2.0, 2.8, 1.75], "O114": [2.08, 2.91, -1.53], "O109": [3.99, -0.07, 1.51], "O257": [-0.42, 4.48, 0.0], "O209": [0.82, 2.16, -3.92], "O82": [4.53, -0.84, -1.78], "O259": [4.58, 1.85, -0.66], "Zn59": [-1.05, 2.17, -4.44], "In23": [3.89, 3.75, -1.72], "Ga12": [3.09, -4.58, -2.99], "In34": [1.19, 4.09, -4.75], "O196": [2.75, 4.76, -3.59], "O215": [-0.09, 4.27, -8.74], "O96": [-0.32, 3.03, -11.31], "O228": [-2.4, 5.43, -10.16], "Zn49": [-0.65, 4.93, -10.83], "In38": [-3.12, -3.73, -11.12], "Hf169": [-2.01, -2.99, 11.82], "O110": [0.51, -4.69, -11.73], "Hf148": [-2.54, 5.05, 11.34], "O98": [-2.23, -4.63, -12.88]}}, "higher_forms_without_the_electronic_search": {"r²SCAN": [{"eV_higher": 0.32, "net_spin_moment_mu_B": 0, "new_bonds_angstrom": {"Zn60–O213": 2.09, "O64–Hf173": 2.27, "O72–O137": 1.48, "O72–Zn261": 2.07, "O85–Zn261": 2.12, "O89–Hf174": 2.52, "O136–Hf147": 2.53, "O213–Zn261": 2.04, "O229–Zn261": 1.9}, "broken_bonds_angstrom": {"In23–O196": 2.87, "Zn60–O72": 2.53, "O64–Hf180": 2.94, "O89–Hf173": 3.04, "O109–Hf147": 3.62}}, {"eV_higher": 0.4, "net_spin_moment_mu_B": 0, "new_bonds_angstrom": {"Zn60–O213": 2.1, "O64–Hf173": 2.31, "O89–Hf174": 2.52, "O136–Hf147": 2.5, "O210–Zn261": 2.09, "O213–Zn261": 2.2, "O229–Zn261": 1.94}, "broken_bonds_angstrom": {"In23–O196": 2.87, "Zn60–O72": 2.5, "O64–Hf180": 2.92, "O109–Hf147": 3.55}}, {"eV_higher": 0.44, "net_spin_moment_mu_B": 0, "new_bonds_angstrom": {"O64–Hf173": 2.17, "O72–Zn261": 1.96, "O89–Hf174": 2.31, "O136–Hf147": 2.61, "O137–Zn261": 2.04, "O210–Zn261": 1.94, "O229–Zn261": 2.02}, "broken_bonds_angstrom": {"In23–O196": 2.7, "O64–Hf180": 2.92, "O72–Hf170": 3.49, "O89–Hf173": 2.97, "O109–Hf147": 3.6}}, {"eV_higher": 0.78, "net_spin_moment_mu_B": 0, "new_bonds_angstrom": {"Zn60–O213": 1.97, "O72–Zn261": 1.85, "O136–Hf147": 2.61, "O137–Zn261": 2.0, "O210–Zn261": 1.89, "O229–Zn261": 1.98}, "broken_bonds_angstrom": {"In23–O196": 2.67, "O109–Hf147": 3.1}}]}}, {"charge": "−1", "formation_energy_eV": {"HSE06": 10.38, "HISS": 11.05, "r²SCAN": 9.58}, "in_HSE06": {"net_spin_moment_mu_B": 1, "atoms": [{"atom": "Zn261", "bonds_angstrom": {"O229": 1.972, "O72": 2.04, "O85": 2.094, "O213": 2.119, "O76": 2.219}, "iao_charge": 1.51}, {"atom": "O72", "bonds_angstrom": {"Zn261": 2.04, "Hf170": 2.083, "Zn60": 2.184}, "bond_angles_degrees": [94.1, 98.8, 167.1], "iao_charge": -0.64, "iao_charge_in_the_clean_stack": -0.88}, {"atom": "In23", "bonds_angstrom": {"O114": 2.005, "O90": 2.076, "O212": 2.238, "O91": 2.293, "O259": 2.311, "O196": 2.393}, "iao_charge": 1.2, "iao_charge_in_the_clean_stack": 1.18}, {"atom": "O113", "bonds_angstrom": {"Hf144": 2.007, "Zn51": 2.014, "Hf178": 2.162}, "bond_angles_degrees": [87.3, 102.4, 162.3], "iao_charge": -0.93, "iao_charge_in_the_clean_stack": -0.79}, {"atom": "Zn51", "bonds_angstrom": {"O114": 1.849, "O257": 1.871, "O113": 2.014, "O137": 2.091}, "bond_angles_degrees": [80.2, 94.6, 108.0, 116.5, 116.8, 128.4], "iao_charge": 1.53, "iao_charge_in_the_clean_stack": 1.54}, {"atom": "O196", "bonds_angstrom": {"Ga12": 1.799, "In34": 2.068, "In23": 2.393}, "bond_angles_degrees": [93.5, 127.1, 133.1], "iao_charge": -0.84, "iao_charge_in_the_clean_stack": -0.9}, {"atom": "O209", "bonds_angstrom": {"Ga33": 1.769, "Zn59": 1.933, "In34": 2.107}, "bond_angles_degrees": [96.0, 123.1, 139.0], "iao_charge": -0.97, "iao_charge_in_the_clean_stack": -1.03}, {"atom": "O64", "bonds_angstrom": {"Hf146": 2.098, "Hf159": 2.106, "Hf173": 2.232}, "bond_angles_degrees": [96.3, 100.5, 150.2], "iao_charge": -0.82, "iao_charge_in_the_clean_stack": -0.82}], "new_bonds_angstrom": {"Zn51–O113": 2.01, "Zn51–O137": 2.09, "Zn60–O213": 2.12, "O64–Hf173": 2.23, "O72–Zn261": 2.04, "O76–Zn261": 2.22, "O85–Zn261": 2.09, "O89–Hf174": 2.36, "O136–Hf147": 2.57, "O213–Zn261": 2.12, "O229–Zn261": 1.97}, "broken_bonds_angstrom": {"In23–O113": 2.83, "Zn51–O196": 3.98, "Zn51–O209": 4.06, "O64–Hf180": 2.93, "O89–Hf173": 3.14, "O109–Hf147": 3.36}, "largest_move_of_a_host_atom_angstrom": {"within 5 Å": 2.03, "beyond": 0.75}, "hirshfeld_spins": {"O72": 0.79}, "hyperfine_couplings_MHz": [{"atom": "O72", "isotope": "O-17", "isotropic": -48.4, "principal_values": [-304.2, 79.1, 80.0]}, {"atom": "O137", "isotope": "O-17", "isotropic": -33.2, "principal_values": [-62.2, -18.8, -18.4]}, {"atom": "O109", "isotope": "O-17", "isotropic": -23.2, "principal_values": [-50.2, -10.2, -9.4]}, {"atom": "Zn60", "isotope": "Zn-67", "isotropic": -15.9, "principal_values": [-17.6, -16.0, -14.1]}], "localised_orbitals": [{"eV": 2.71, "spin": "down", "filling": 0.0, "share_on_the_near_atoms": 0.79, "largest_shares": {"O72": 0.72}}], "included_correction_for_periodic_images_eV": 0.06, "near_atoms_angstrom": {"Zn261": [0.27, -0.12, 0.14], "O229": [-0.84, -0.19, 1.78], "O76": [-1.55, -0.79, -0.94], "O213": [1.65, 0.15, -1.44], "O72": [1.86, 0.61, 1.19], "O85": [1.06, -2.03, -0.2], "Zn41": [-0.85, -2.58, -0.3], "Zn55": [-3.06, -0.14, 0.07], "Ga21": [1.58, -1.72], "O210": [-1.3, 2.42, 1.7], "Ga19": [-1.52, -0.53, -2.84], "Zn60": [3.43, 0.24, -0.28], "O251": [-0.03, -1.66, -3.03], "O84": [-1.72, -2.7, 1.42], "O104": [-1.66, 1.27, -2.82], "Hf146": [-0.59, -1.82, 2.96], "Ga33": [1.89, 1.55, -2.63], "Hf173": [-2.06, 1.05, 2.84], "O114": [2.21, 2.86, -1.43], "Zn51": [1.29, 3.69, -0.06], "O137": [2.04, 2.98, 1.76], "O257": [-0.48, 4.29, -0.05], "Hf170": [3.15, 1.48, 2.57], "O209": [0.81, 2.26, -3.83], "O64": [-2.07, -0.82, 4.06], "Zn59": [-1.04, 2.12, -4.4], "O259": [4.63, 1.76, -0.7], "In23": [4.0, 3.68, -1.82], "O113": [2.72, 5.07, 0.28], "Hf178": [2.25, 4.88, 2.38], "Hf159": [-3.1, -2.45, 4.89], "Ga12": [3.11, -4.62, -3.0], "In34": [1.18, 4.11, -4.77], "O196": [2.78, 4.72, -3.6], "Hf144": [4.48, -4.97, 0.31], "O91": [5.44, 4.23, -0.13], "O90": [-5.17, 3.78, -2.79], "O212": [4.45, -5.13, -1.86]}}, "higher_forms_without_the_electronic_search": {"r²SCAN": [{"eV_higher": 0.55, "net_spin_moment_mu_B": 1, "new_bonds_angstrom": {"Zn60–O213": 1.97, "O72–Zn261": 1.86, "O136–Hf147": 2.63, "O137–Zn261": 2.01, "O210–Zn261": 1.89, "O229–Zn261": 2.0}, "broken_bonds_angstrom": {"In23–O196": 2.66, "O109–Hf147": 3.16}}]}}, {"charge": "−2", "formation_energy_eV": {"HSE06": 11.95, "HISS": 13.12, "r²SCAN": 10.47}, "in_HSE06": {"net_spin_moment_mu_B": 0, "atoms": [{"atom": "Zn261", "bonds_angstrom": {"O72": 1.816, "O210": 1.876}, "bond_angles_degrees": [81.2, 109.4, 166.6], "iao_charge": 1.48}, {"atom": "Ga2", "bonds_angstrom": {"O78": 1.903, "O90": 1.946, "O249": 1.968, "O195": 1.982, "O212": 2.024}, "iao_charge": 1.09, "iao_charge_in_the_clean_stack": 1.06}, {"atom": "O91", "bonds_angstrom": {"Hf147": 2.008, "Hf144": 2.078, "In23": 2.271}, "bond_angles_degrees": [96.9, 105.8, 147.2], "iao_charge": -0.79, "iao_charge_in_the_clean_stack": -0.76}, {"atom": "In23", "bonds_angstrom": {"O114": 2.009, "O90": 2.065, "O212": 2.234, "O91": 2.271, "O259": 2.318, "O196": 2.427}, "iao_charge": 1.19, "iao_charge_in_the_clean_stack": 1.18}, {"atom": "O113", "bonds_angstrom": {"Zn51": 1.971, "Hf144": 2.015, "Hf178": 2.153}, "bond_angles_degrees": [88.4, 102.7, 155.8], "iao_charge": -0.95, "iao_charge_in_the_clean_stack": -0.79}, {"atom": "Zn49", "bonds_angstrom": {"O228": 1.941, "O96": 1.988, "O110": 2.009, "O215": 2.239}, "bond_angles_degrees": [84.8, 89.4, 117.5, 117.7, 118.6, 119.3], "iao_charge": 1.49}, {"atom": "O98", "bonds_angstrom": {"Hf169": 2.084, "In38": 2.165, "Hf148": 2.213}, "bond_angles_degrees": [89.9, 102.4, 146.1], "iao_charge": -0.89, "iao_charge_in_the_clean_stack": -0.99}, {"atom": "Zn51", "bonds_angstrom": {"O114": 1.854, "O257": 1.89, "O113": 1.971, "O137": 2.133}, "bond_angles_degrees": [80.8, 98.4, 109.0, 110.2, 120.8, 127.7], "iao_charge": 1.51, "iao_charge_in_the_clean_stack": 1.54}], "new_bonds_angstrom": {"Zn49–O215": 2.24, "Zn51–O113": 1.97, "Zn51–O137": 2.13, "Zn52–O124": 2.06, "Zn60–O213": 1.94, "O64–Hf173": 2.14, "O72–Zn261": 1.82, "O89–Hf174": 2.24, "O136–Hf147": 2.38, "Hf173–O214": 2.33, "O210–Zn261": 1.88}, "broken_bonds_angstrom": {"Ga2–O91": 2.7, "In23–O113": 3.0, "Zn49–O98": 2.98, "Zn51–O196": 3.99, "Zn51–O209": 4.09, "Zn55–O182": 2.65, "Zn60–O82": 2.54, "O89–Hf173": 3.2, "O109–Hf147": 3.19}, "largest_move_of_a_host_atom_angstrom": {"within 5 Å": 2.0, "beyond": 0.86}, "included_correction_for_periodic_images_eV": 0.15, "near_atoms_angstrom": {"Zn261": [0.14, 1.23, 1.49], "O229": [-1.15, -0.23, 1.91], "O72": [1.82, 0.55, 1.37], "O213": [1.82, 0.18, -1.52], "O85": [1.11, -2.13, -0.29], "O76": [-2.0, -1.08, -1.12], "Zn41": [-0.79, -2.4, -0.31], "Zn55": [-2.81, 0.1, 0.05], "Ga21": [-1.65], "Zn60": [3.19, 0.33, -0.15], "O210": [-1.39, 2.27, 1.8], "Ga19": [-1.59, -0.58, -2.85], "O251": [-0.03, -1.63, -3.06], "O104": [-1.65, 1.24, -2.81], "O84": [-1.66, -2.75, 1.43], "Hf146": [-0.54, -1.85, 2.95], "O114": [2.24, 2.94, -1.46], "Zn51": [1.33, 3.81, -0.1], "O137": [2.05, 3.09, 1.78], "O257": [-0.52, 4.18, 0.01], "O259": [4.64, 1.73, -0.7], "Hf147": [-4.91, 2.48, 0.63], "In23": [4.07, 3.66, -1.86], "O78": [-2.84, 4.72, -1.87], "O113": [2.66, 5.21, 0.29], "Hf178": [2.22, 4.97, 2.38], "O195": [-4.46, -4.09, -0.72], "O196": [2.86, 4.71, -3.68], "Hf144": [4.5, -4.96, 0.32], "O91": [5.39, 4.21, -0.09], "O90": [-5.09, 3.8, -2.79], "O212": [4.5, -5.15, -1.88], "Ga2": [-4.52, -5.45, -2.17], "O249": [-4.08, -5.0, -4.03], "O215": [-0.09, 4.28, -8.74], "O96": [-0.34, 3.04, -11.3], "O228": [-2.4, 5.43, -10.16], "Zn49": [-0.64, 4.94, -10.81], "In38": [-3.13, -3.71, -11.1], "Hf169": [-2.03, -2.98, 11.83], "O110": [0.49, -4.67, -11.71], "Hf148": [-2.57, 5.07, 11.35], "O98": [-2.24, -4.61, -12.86]}}, "higher_forms_without_the_electronic_search": {"r²SCAN": [{"eV_higher": 0.55, "net_spin_moment_mu_B": 0, "new_bonds_angstrom": {"Zn51–O113": 2.0, "Zn60–O213": 2.22, "O72–Zn261": 1.9, "O85–Zn261": 2.13, "O89–Hf174": 2.74, "O136–Hf147": 2.45, "Hf158–O232": 2.74, "O213–Zn261": 2.1, "O229–Zn261": 1.95}, "broken_bonds_angstrom": {"Ga2–O91": 2.98, "In23–O113": 2.6, "In23–O196": 2.84, "Zn51–O209": 3.48}}, {"eV_higher": 0.64, "net_spin_moment_mu_B": 0, "new_bonds_angstrom": {"Zn55–O229": 2.23, "Zn60–O213": 2.01, "O72–Zn261": 1.92, "O89–Hf174": 2.72, "O114–Zn261": 2.1, "O136–Hf147": 2.34, "O137–Zn261": 2.01}, "broken_bonds_angstrom": {"Ga2–O91": 2.58, "O109–Hf147": 3.05}}, {"eV_higher": 0.71, "net_spin_moment_mu_B": 0, "new_bonds_angstrom": {"Zn57–O117": 2.06, "O72–Zn261": 2.02, "O73–Hf164": 2.66, "O85–Zn261": 2.21, "O137–Hf174": 2.12, "O139–Hf170": 2.32, "Hf170–O229": 2.34, "Hf170–O239": 2.27, "Hf178–O242": 2.16, "O229–Zn261": 2.0}, "broken_bonds_angstrom": {"Zn57–O237": 2.55, "Zn60–O82": 2.38, "O109–Hf170": 4.09, "Hf170–O242": 3.65}}]}}], "to_add_to_HSE06's_formation_energies_eV": {"with Hf from amorphous HfO₂ that is in equilibrium with the element O": -10.39}, "charges_tried_and_not_held": {"r²SCAN": {"+4": "a hole lay in the stack's own filled states, wholly or in part", "+3": "a hole lay in the stack's own filled states, wholly or in part", "+2": "a hole lay in the stack's own filled states, wholly or in part", "+1": "a hole lay in the stack's own filled states, wholly or in part"}}, "agreement_of_the_functionals": {"formation_energies_of_one_sign": "5 of 5"}, "run_times": ["r²SCAN relaxation in our DFT code, 22 runs (260 atoms): 227 to 1,507 s each on 16 vCPUs (AMD EPYC, AMD EPYC 9755, Intel Xeon).", "search of the defect's forms with the learned potential PET-MAD, 2 runs (260 atoms): 249 to 393 s each on 16 vCPUs (AMD EPYC).", "r²SCAN single point with a search for lower states in our DFT code, 5 runs (260 atoms): 201 to 378 s each on 32 vCPUs (AMD EPYC, AMD EPYC 9755, Intel Xeon).", "r²SCAN rough single points on the proposed forms in our DFT code, 4 runs (260 atoms): 160 to 357 s each on 16 vCPUs (AMD EPYC, Intel Xeon 6975P-C, Intel Xeon Platinum 8375C).", "relaxations with a learned potential, and not DFT, 6 runs (260 atoms): 7 to 17 s each on one shared H100.", "r²SCAN relaxation in our DFT code, 4 runs (260 atoms): 15 to 24 s each on one H100.", "HSE06 relaxation in our DFT code, 7 runs (260 atoms): 405 to 4,595 s each on 32 vCPUs (AMD EPYC, Intel Xeon).", "HSE06 single point with a search for lower states in our DFT code, 6 runs (260 atoms): 1,134 to 6,013 s each on 32 vCPUs (AMD EPYC, Intel Xeon).", "HISS single point with a search for lower states in our DFT code, 5 runs (260 atoms): 82 to 108 s each on one H100.", "HISS single point with a search for lower states in our DFT code (260 atoms): 1,857 s on 32 vCPUs (Intel Xeon).", "TASK single point with a search for lower states in our DFT code, 5 runs (260 atoms): 18 to 20 s each on one H100.", "TASK single point with a search for lower states in our DFT code (260 atoms): 219 s on 32 vCPUs (AMD EPYC).", "HSE06 single point with a search for lower states in our DFT code, 4 runs (260 atoms): 66 to 244 s each on one H100.", "HSE06 relaxation in our DFT code (520 atoms): 54 s on one H200.", "HSE06 relaxation in our DFT code, 5 runs (520 atoms): 80 to 214 s each on one H100."]}